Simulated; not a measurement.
{"formula": "Mg5CdO6", "space_group": "C2/m", "property": "point defect", "of": {"defect": "Co on Mg's site", "site": ["Mg", "2a", 0, 0, 0]}, "method": {"name": "HSE06 supercell at one k-point, with the atoms held where r²SCAN left them after a search in PBEsol, and corrected for its size", "program": "VASP 6.6.1, with our DFT code for the band gap and the permittivities, and pydefect 0.10.1 for the correction", "known_error": "Twelve levels of V to Ni in five semiconductors, none an oxide or halide, lay 0.2 eV too near the valence band on average and up to 0.75."}, "notes": ["VASP then ran HSE06 on five of the defect's structures and on the perfect cell, with the atoms held. Those are the states that were stable in r²SCAN or might become so, with any other spin that lay lowest in PBEsol but that neither of the two could hold, and the hybrid hasn't tested any other charge. The valence-band top is the perfect cell's highest level, moved by r²SCAN's step from its k-point to the true top, and the gap of 4.6 eV is HSE06's by our DFT code.", "Only the nearest neighbours are listed, so longer bonds may be left out.", "The remaining notes are on the crystal's structure and ground state.", "The gap in r²SCAN is typically 20 to 30% too narrow, by our tests."], "caution": "Some of these results are doubtful; see the notes after them.", "values": {"host_band_gap_eV": 4.55, "stable_charges": [2, 1, 0, -1], "transition_levels": [{"charges": "+2/+1", "above_valence_band_eV": 0.15, "below_conduction_band_eV": 4.4}, {"charges": "+1/0", "above_valence_band_eV": 1.12, "below_conduction_band_eV": 3.43}, {"charges": "0/-1", "above_valence_band_eV": 4.44, "below_conduction_band_eV": 0.11}]}, "structure": {"cell": {"a": 5.284, "b": 9.145, "c": 5.275, "beta": 109.63}, "sites": [["Mg", "2a", 0, 0, 0], ["Mg", "4g", 0, 0.3331, 0], ["Mg", "4h", 0, 0.1675, 0.5], ["Cd", "2d", 0, 0.5, 0.5], ["O", "4i", 0.2371, 0, 0.7657], ["O", "8j", 0.2373, 0.1761, 0.2434]], "relaxed_in": "r²SCAN", "starting_structure": "a calculated one from the Alexandria database"}, "ground_state": {"method": "r²SCAN", "program": "our DFT code", "energy_above_hull_meV_per_atom": 55, "magnetic_order": "none"}, "notes_on_the_results": {"notes": ["Charges from +3 to −1 were calculated, in a supercell of 96 atoms whose images lie 10.6 Å apart. There, at one mean-value k-point, away from Γ, VASP relaxed 26 defect structures with PBEsol, and then, with r²SCAN, the best at each charge that the defect held. A relaxation stops, often at its first step in the second functional, once it is predicted to gain under 4 meV more in the first or 8 meV in the second, and that gain is counted. One that runs out of steps may have up to 50 meV left. The size correction (after Kumagai and Oba) uses a static permittivity of 12.3 to 13.0 by axis. Of three sites it is on the one that is lowest at a charge of +1, by 0.02 and 0.12 eV in PBEsol. Its other charges were started only there, and on another site its levels may differ.", "As the Fermi level rises through the gap, the defect's charge goes from +2 to +1, then 0, then −1. (+2/+1) lies 0.15 eV above the valence-band top and 4.40 eV below the conduction-band bottom. (+1/0) lies 1.12 eV above the valence-band top and 3.43 eV below the conduction-band bottom. (0/−1) lies 4.44 eV above the valence-band top and 0.11 eV below the conduction-band bottom.", "Counting from the valence-band top, the study from r²SCAN's energies, in the same gap, has (+2/+1) at 0.65 eV; (+1/0) at 1.85 eV; (0/−1) at 4.22 eV.", "At a charge of +1, it has 6 O at 1.97 to 2.02 Å, where Mg had 6 O at 2.03 to 2.18 Å. At a charge of 0, with three unpaired electrons and 91% of the atoms' spin on one Co, it has 6 O at 2.04 to 2.22 Å, where Mg had 6 O at 2.03 to 2.18 Å. At a charge of +2, with one unpaired electron and 79% of the atoms' spin on one Co, it has 6 O at 1.91 to 1.96 Å, where Mg had 6 O at 2.03 to 2.18 Å. At a charge of −1, with two unpaired electrons and 94% of the atoms' spin on one Co, it has 6 O at 2.12 to 2.32 Å, where Mg had 6 O at 2.03 to 2.18 Å.", "Where Co has a partly filled d or f shell, its levels are less sure, since its structures and spins come from semilocal functionals, and a hybrid too can misplace such a shell. That near the valence-band top, and at so high a charge, (+2/+1) may not lie in the gap at all, given the error of the correction for the cell's size.", "The level (0/−1) lies so near the conduction-band bottom that the charge −1 may not be stable. HSE06 often makes so wide a gap too narrow, by a few tenths of an eV or, in the widest, by over 2 eV, so levels may lie further from one edge or both than is given, and one just inside the true gap may be missed."]}, "run_times": {"this_property": ["Our DFT code, r²SCAN single point (12 atoms, 100 k-points): 6 s on 4 vCPUs (AMD EPYC).", "Our DFT code, HSE06 single point with band energies (12 atoms, 36 k-points, bands at 1 k-point): 17 s on 16 vCPUs (AMD EPYC).", "Our DFT code, r²SCAN single point with band energies (12 atoms, 180 k-points, bands at 4 k-points): 9 s on 4 vCPUs (AMD EPYC).", "Our DFT code, r²SCAN DFPT Γ-point phonons, permittivity and Born charges with their ground state (12 atoms, 100 k-points, further k-points of its own for the field's response): 24 s on 16 vCPUs (AMD EPYC).", "pydefect, finite-size charge corrections, 32 runs: 2 to 3 s each on 4 vCPUs, summing to 83 s.", "Its runs, timed or not, include those on the perfect crystal, and the semilocal search for the defect's structures."]}}